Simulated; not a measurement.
{"title": "A matched pair for the selective deposition of SiO₂: SiH₂(NEt₂)₂, with SiMe₃(NMe₂) as the inhibitor, on Cu(111) and on SiOCH", "precursor": "SiH₂(NEt₂)₂ [bis(diethylamino)silane]", "inhibitor": "SiMe₃(NMe₂) [(dimethylamino)trimethylsilane]", "co-reactant": "H₂O [water]", "series": ["Selective deposition: each precursor, after SiMe₃(NMe₂) [(dimethylamino)trimethylsilane], on two surfaces. The first is bare Cu(111), and the second is methylated amorphous SiO₂ (a model of SiOCH), with 2.8 Si–CH₃ and 1.4 OH per nm²"], "method": "Plane-wave PAW DFT, on periodic slabs. Learned potentials quenched any glass and proposed the poses and paths, and r²SCAN+rVV10 refined the lowest, so it gives the structures, bond lengths and charges. The other functionals' energies are single points on those structures, with hybrids only where the slab has a gap. A lower pose or path may exist, and only a few sorts of first reaction were searched. On a layer those were up to three sorts at what is left of the surface, and one attack on the inhibitor.", "known_errors": "Such calculations failed our test of whether they predict a measured selectivity. A kinetic rule, which we fixed beforehand, turned their energies into a call of growth on one surface, on the other, or with no selectivity. It was right for 22 of 50 published cases (44%), where always saying “no selectivity” is right for 25. Of the 25 selective cases it got 6 and had 3 backwards, and it called 9 of the other 25 selective. Where all the functionals agreed it was right for 19 of 38. On 24 further cases it got 11, as does that same guess. This tests the slabs, the energies and that rule together, and says nothing of any one energy's accuracy. The simpler comparisons of rates that are given here weren't tested themselves, and neither they nor the methods' agreement should be read as a forecast of whether or where a film grows. Each surface is one small, ideal patch, which is taken to stay as it is. A rate is that of the most reactive site that was found, however scarce, so a face with few such sites can seem as reactive as one with many. Steps, grain boundaries, dirt, later reactions, the precursor's decomposition in the gas and the growth of nuclei are left out, so a ratio of first steps' rates isn't a film's selectivity. This method's transition states missed our check against measurements: r²SCAN+rVV10 put 18 of 19, mostly of small molecules on silicon and metals, lower against the gas than experiments do, and was off by 0.38 eV on average (76% of their mean size, or 3.7 decades in a rate at 250 °C), and rev-vdW-DF2 by 0.30 eV (59%). A second check judged r²SCAN+rVV10's mean errors by pass marks that we fixed beforehand. Its measurements are mostly of small molecules, and its desorptions mostly of weakly bound ones, near 200 K. The 55 free-energy barriers to desorption from metals were 22% off, mostly too high, which passes, but is no better than guessing one value for all (rev-vdW-DF2 was 30% off, mostly too low, and misses). Without Au and Ag r²SCAN+rVV10's error is 32%, which would miss. The 31 on bare oxides and graphite were 18% off, which passes (rev-vdW-DF2 was 29% off, and misses). The 20 prefactors of desorption were 1.5 decades off, mostly too high, which only just passes, but is no better than guessing one value for all. The 16 free-energy barriers to a first reaction on metals were 26% off, mostly too low, which misses (rev-vdW-DF2 was 26% off, mostly too low, and misses). The 14 free-energy barriers to a layer's decomposition on metals were 51% off, mostly too high, which misses, and is no better than guessing one value for all (rev-vdW-DF2 was 50% off, and misses). The worst was four times too high, in a perfect layer that left its fragments no free site, and 3 more layers gave no value. The 10 chances that a precursor reacts at a collision were 4.2 decades off, too high in 8, which misses, and is no better than guessing one value for all (rev-vdW-DF2 was 4.0 decades off, too high in 8, and misses). About half of those references are our estimates from the dose that saturates a face, whereas the calculation is for its best site. The 12 chances that H₂ or CH₄ reacts at a collision with a metal were 1.6 decades off, too high in 12, which passes (rev-vdW-DF2 was 1.0 decades off, too high in 10, and passes). The 43 full layers' densities were 27% off, which misses. On metals the outcome was right for 42 of 43 molecules that react on heating, and 18 of 27 that leave whole, which misses. Another 5 of its slowest cases hadn't ended. No rate was checked for a precursor of Mo, Ru or Hf, on a native oxide, or for any precursor on a layer. The SiOCH slab may not be in its lowest form. ", "definitions": "Energies are electronic ones, in eV, with no zero-point term. A binding energy, a top and a reaction energy count from the surface and the molecule apart, and are negative where they lie lower. A reaction's top is its highest saddle, or what stands in for one, and its products may lie higher still. Its barrier is that top above the whole molecule's bound state, as it's given. No barrier was searched between that state and the gas or a path's start, so the desorption barrier is taken as the binding's size. A reaction's values are those of the site where its path was followed, and its product may lie lower at another. A table of the fastest reaction's rates takes each method's own fastest at each temperature. But on a layer each reaction's way in from the gas was followed too, and gives the top where it's the harder step. A layer's loss counts from the intact layer, with any co-reactant apart. It's that of one of the better-held molecules, so a weaker one may go sooner, and the last ones later. A method that has no value for it is given r²SCAN+rVV10's in the fates. Those and the uptakes are a freshly dosed layer's, before any co-reactant. A star marks what is bound to the surface, and ·H a molecule or ligand that has taken up a hydrogen.", "rates": {"about": "Rates are by transition-state theory, from each named method's energies on r²SCAN+rVV10's structures, with a value for each temperature. The spread is the range of the methods' logarithms. rev-vdW-DF2 and optB88-vdW are close kin, so their agreement shows little. Gases are ideal, with their translation, rigid rotation, symmetry number and spin. Calculated vibrations are r²SCAN+rVV10's harmonic ones, of the whole molecule and of the surface's light atoms that it engages. A small imaginary one counts as real, and any under 50 cm⁻¹ is raised to that. Estimated vibrations come from a rule of ours, which turns a gas's rigid motions into soft vibrations and is fitted to calculated ones, so their prefactors are only typical ones. On 919 calculated states, most of them outside that fit, it misses the free energy's thermal part by 12% on average (about 13-fold in a rate at 280 °C), and by far more with bulky ligands, so it's shifted to match a like calculated state where there is one. For a bulky precursor that is bonded or reacting on an insulator's layer, that shift instead comes from fits of ours to how tightly its structure is held, made on about 4,000 calculated states. With each face left out in turn, they miss those states' thermal part by 5% on average (about threefold in a rate at 250 °C). They're less sure in the most crowded states, and at a top that is no saddle. Every site is taken to cover 0.2 nm², to match the calculated one, to ignore its neighbours and to trap each molecule that strikes it while it's empty. Desorption follows from that by detailed balance. “At once” marks a constant over kT/h, about 10¹³ s⁻¹, where this theory fails and no spread is given. A reaction's rate is how fast an unreacted site is converted for good, if that were its only reaction. A product can fall back until its by-product leaves, or until a further step uses it up, which is assumed to take a second. Only the time that a site spends unreacted is counted, so a rate can exceed that step's. A layer's group that leaves as a molecule counts as lost only once it's in the gas. An H atom that splits off an arriving molecule on a metal is assumed not to return. The rate includes the wait for a molecule, so it can't exceed the collisions, and methods that all reach that limit may still differ on the barrier. Tunnelling, other conformers and a weakly bound molecule's free gliding are left out, so the spread isn't the whole error. These are single steps on an ideal face, and not rates of growth.", "celsius": [150, 250, 350], "pressures_Pa": {"precursor": 10, "inhibitor": 100, "co-reactant": 100}}, "surfaces": {"Cu(111)": {"is": "bare Cu(111)", "work_function_eV": {"r²SCAN+rVV10": 4.94}}, "SiOCH": {"is": "methylated amorphous SiO₂ (a model of SiOCH), with 2.8 Si–CH₃ and 1.4 OH per nm²", "note": "This is one patch of 1.5 nm² of one glass, whose sites differ from each other and from other patches'. It has strained small rings, and hollows about 5 Å deep. Its methyls are all on top, where a real low-k film also has them inside, and often pores.", "slab's_band_edges_from_the_vacuum_eV": {"r²SCAN+rVV10": {"highest_filled": -7.73, "lowest_empty": -1.43}, "HSE06-D3(BJ)": {"highest_filled": -8.57, "lowest_empty": -1.24}}}}, "precursor_on_the_clean_surfaces": {"Cu(111)": {"cell": "1.48 nm², 108 atoms before the gas, 3×3 k-points and 510 eV", "whole_molecule": {"held_by": "2 bonds between its Si and the face's Cu, 2 bonds between its H and the face's Cu and 1 bond between its N and the face's Cu", "shortest_distances_Å": {"its Si to the face's Cu": 2.33, "its H to the face's Cu": 1.62, "its N to the face's Cu": 2.26}, "its_most_stretched_bond": "Si–H, by 11%", "bader_charge_of_the_bound_molecule_e": -0.02, "binding_energy_eV": {"r²SCAN+rVV10": -1.79, "rev-vdW-DF2": -1.2, "optB88-vdW": -1.2, "spread": "0.59 eV (33%)"}, "vibrations": "calculated", "desorption": {"log10_prefactor_per_second_at_250_C": 20.0, "log10_rate_constant_per_second": {"r²SCAN+rVV10": [-1.1, 3.0, 5.7], "rev-vdW-DF2": [6.0, 8.7, 10.5], "optB88-vdW": [6.0, 8.7, 10.5], "spread": [7.1, 5.7, 4.8]}}}, "fastest_reaction_by_r²SCAN+rVV10_at_250_C": {"equation": "SiH₂(NEt₂)₂ → SiH(NEt₂)₂* + H*", "doubts": ["Some of these results are doubtful; see the notes after them."], "sort": "scission of its Si–H bond", "lengths_at_its_top_Å": {"Si–H, parting": 1.99}, "bader_charge_of_the_gas's_atoms_at_its_end_e": -0.23, "barrier_eV": {"r²SCAN+rVV10": 0.08, "rev-vdW-DF2": 0.09, "optB88-vdW": 0.11, "spread": "0.03 eV"}, "top_eV": {"r²SCAN+rVV10": -1.71, "rev-vdW-DF2": -1.1, "optB88-vdW": -1.08, "spread": "0.63 eV (37%)"}, "reaction_energy_eV": {"r²SCAN+rVV10": -2.11, "rev-vdW-DF2": -1.47, "optB88-vdW": -1.47, "spread": "0.64 eV (30%)"}, "vibrations": "calculated", "log10_prefactor_per_second_at_250_C": 13.4, "notes_on_the_results": {"doubts": ["By r²SCAN+rVV10 at 250 °C its H could return within a second, so its rate holds only if that H is carried off.", "Its reaction energy is that of a lower form of the product, to which no way was calculated."]}}, "log10_rate_of_the_fastest_reaction_per_site_per_second": {"r²SCAN+rVV10": [4.3, 4.2, 4.2], "rev-vdW-DF2": [4.3, 4.2, 4.2], "optB88-vdW": [4.3, 4.2, 4.2], "spread": [0.0, 0.0, 0.0]}, "other_reactions": [{"equation": "SiH₂(NEt₂)₂ → C₈H₂₁N₂Si* + H*, by C–H scission", "r²SCAN+rVV10": {"top_eV": -0.75, "reaction_energy_eV": -0.99}}]}, "SiOCH": {"cell": "1.45 nm², 109 atoms before the gas, 1×1 k-points and 540 eV", "whole_molecule": {"held_by": "1 hydrogen bond between its N and the face's H", "shortest_distances_Å": {"its N to the face's H": 1.67}, "its_most_stretched_bond": "Si–N, by 3%", "bader_charge_of_the_bound_molecule_e": 0.08, "binding_energy_eV": {"r²SCAN+rVV10": -1.03, "rev-vdW-DF2": -0.96, "optB88-vdW": -1.29, "HSE06-D3(BJ)": -1.1, "ωB97M-V": -1.06, "spread": "0.33 eV (32%)"}, "vibrations": "calculated", "desorption": {"log10_prefactor_per_second_at_250_C": 19.5, "log10_rate_constant_per_second": {"r²SCAN+rVV10": [8.4, 10.5, 12.0], "rev-vdW-DF2": [9.3, 11.3, 12.6], "optB88-vdW": [5.3, 8.0, 9.9], "HSE06-D3(BJ)": [7.7, 9.9, 11.5], "ωB97M-V": [8.0, 10.3, 11.7], "spread": [4.0, 3.3, 2.7]}}}, "fastest_reaction_by_r²SCAN+rVV10_at_250_C": {"equation": "O–H* + SiH₂(NEt₂)₂ → O–SiH₂(NEt₂)* + HNEt₂", "sort": "exchange of its NEt₂ with the face's O–H", "lengths_at_its_top_Å": {"O–H, parting": 1.55, "H–N, forming": 1.07, "Si–O, forming": 2.54}, "barrier_eV": {"r²SCAN+rVV10": 0.44, "rev-vdW-DF2": 0.41, "optB88-vdW": 0.41, "HSE06-D3(BJ)": 0.47, "ωB97M-V": 0.42, "spread": "0.06 eV (14%)"}, "top_eV": {"r²SCAN+rVV10": -0.59, "rev-vdW-DF2": -0.55, "optB88-vdW": -0.88, "HSE06-D3(BJ)": -0.63, "ωB97M-V": -0.65, "spread": "0.33 eV (56%)"}, "reaction_energy_with_the_by_product_in_the_gas_eV": {"r²SCAN+rVV10": -0.96, "rev-vdW-DF2": -0.87, "optB88-vdW": -1.03, "HSE06-D3(BJ)": -1.03, "ωB97M-V": -1.0, "spread": "0.16 eV (17%)"}, "desorption_barrier_of_the_by_product_eV": {"r²SCAN+rVV10": 0.31, "rev-vdW-DF2": 0.23, "optB88-vdW": 0.43, "HSE06-D3(BJ)": 0.29, "ωB97M-V": 0.35, "spread": "0.20 eV (65%)"}, "vibrations": "calculated", "log10_prefactor_per_second_at_250_C": 12.0}, "log10_rate_of_the_fastest_reaction_per_site_per_second": {"r²SCAN+rVV10": [2.2, 1.1, 0.4], "rev-vdW-DF2": [1.7, 0.7, 0.0], "optB88-vdW": [4.3, 3.7, 2.7], "HSE06-D3(BJ)": [2.6, 1.5, 0.7], "ωB97M-V": [2.8, 1.6, 0.8], "spread": [2.6, 3.0, 2.7]}, "other_reactions": [{"equation": "O–H* + SiH₂(NEt₂)₂ → O–SiH(NEt₂)₂* + H₂", "r²SCAN+rVV10": {"top_eV": 0.53, "reaction_energy_with_the_by_product_in_the_gas_eV": -1.82}}]}}, "inhibitor_on_the_clean_surfaces": {"Cu(111)": {"cell": "0.88 nm², 64 atoms before the gas, 4×4 k-points and 510 eV", "whole_molecule": {"held_by": "no bond or hydrogen bond, going by distances", "shortest_distances_Å": {"its N to the face's Cu": 2.36}, "its_most_stretched_bond": "Si–N, by 4%", "bader_charge_of_the_bound_molecule_e": 0.0, "binding_energy_eV": {"r²SCAN+rVV10": -0.93, "rev-vdW-DF2": -0.66, "optB88-vdW": -0.81, "spread": "0.27 eV (29%)"}, "vibrations": "calculated", "desorption": {"log10_prefactor_per_second_at_250_C": 18.0, "log10_rate_constant_per_second": {"r²SCAN+rVV10": [7.8, 9.7, 11.0], "rev-vdW-DF2": [11.0, 12.4, "at once"], "optB88-vdW": [9.2, 10.9, 12.0], "spread": [3.2, 2.7, null]}}}, "fastest_reaction_by_r²SCAN+rVV10_at_250_C": {"equation": "SiMe₃(NMe₂) → C₅H₁₄NSi* + H*, by C–H scission", "doubts": ["Some of these results are doubtful; see the notes after them."], "sort": "scission of one of its C–H bonds", "lengths_at_its_top_Å": {"C–H, parting": 2.1}, "bader_charge_of_the_gas's_atoms_at_its_end_e": -0.26, "barrier_eV": {"r²SCAN+rVV10": 0.96, "rev-vdW-DF2": 0.87, "optB88-vdW": 0.94, "spread": "0.09 eV (9%)"}, "top_eV": {"r²SCAN+rVV10": 0.03, "rev-vdW-DF2": 0.21, "optB88-vdW": 0.13, "spread": "0.18 eV"}, "reaction_energy_eV": {"r²SCAN+rVV10": -0.37, "rev-vdW-DF2": -0.09, "optB88-vdW": -0.17, "spread": "0.28 eV (76%)"}, "vibrations": "calculated", "log10_prefactor_per_second_at_250_C": 13.2, "notes_on_the_results": {"doubts": ["By r²SCAN+rVV10 at 250 °C its H could return within a second, so its rate holds only if that H is carried off."]}}, "log10_rate_of_the_fastest_reaction_per_site_per_second": {"r²SCAN+rVV10": [0.8, 0.7, 0.7], "rev-vdW-DF2": [-1.3, -1.0, -0.8], "optB88-vdW": [-0.3, -0.2, -0.1], "spread": [2.1, 1.7, 1.5]}, "other_reactions": [{"equation": "SiMe₃(NMe₂) → SiMe₃* + NMe₂*", "r²SCAN+rVV10": {"top_eV": 0.87, "reaction_energy_eV": -0.45}}]}, "SiOCH": {"cell": "1.45 nm², 109 atoms before the gas, 1×1 k-points and 540 eV", "whole_molecule": {"held_by": "1 hydrogen bond between its N and the face's H", "shortest_distances_Å": {"its N to the face's H": 1.68}, "bader_charge_of_the_bound_molecule_e": 0.08, "binding_energy_eV": {"r²SCAN+rVV10": -0.84, "rev-vdW-DF2": -0.79, "optB88-vdW": -0.98, "HSE06-D3(BJ)": -0.88, "ωB97M-V": -0.82, "spread": "0.19 eV (23%)"}, "vibrations": "calculated", "desorption": {"log10_prefactor_per_second_at_250_C": 18.2, "log10_rate_constant_per_second": {"r²SCAN+rVV10": [9.3, 11.0, 12.2], "rev-vdW-DF2": [9.9, 11.5, 12.6], "optB88-vdW": [7.6, 9.7, 11.0], "HSE06-D3(BJ)": [8.8, 10.6, 11.8], "ωB97M-V": [9.5, 11.2, 12.3], "spread": [2.3, 1.8, 1.6]}}}, "fastest_reaction_by_r²SCAN+rVV10_at_250_C": {"equation": "O–H* + SiMe₃(NMe₂) → O–SiMe₃* + HNMe₂", "sort": "exchange of its NMe₂ with the face's O–H", "lengths_at_its_top_Å": {"O–H, parting": 1.65, "H–N, forming": 1.05, "Si–O, forming": 2.31}, "barrier_eV": {"r²SCAN+rVV10": 0.56, "rev-vdW-DF2": 0.52, "optB88-vdW": 0.49, "HSE06-D3(BJ)": 0.58, "ωB97M-V": 0.5, "spread": "0.09 eV (16%)"}, "top_eV": {"r²SCAN+rVV10": -0.28, "rev-vdW-DF2": -0.27, "optB88-vdW": -0.49, "HSE06-D3(BJ)": -0.3, "ωB97M-V": -0.32, "spread": "0.22 eV (79%)"}, "reaction_energy_with_the_by_product_in_the_gas_eV": {"r²SCAN+rVV10": -1.0, "rev-vdW-DF2": -0.93, "optB88-vdW": -1.06, "HSE06-D3(BJ)": -1.07, "ωB97M-V": -1.02, "spread": "0.14 eV (14%)"}, "desorption_barrier_of_the_by_product_eV": {"r²SCAN+rVV10": 0.41, "rev-vdW-DF2": 0.4, "optB88-vdW": 0.57, "HSE06-D3(BJ)": 0.46, "ωB97M-V": 0.45, "spread": "0.17 eV (41%)"}, "vibrations": "calculated", "log10_prefactor_per_second_at_250_C": 11.9}, "log10_rate_of_the_fastest_reaction_per_site_per_second": {"r²SCAN+rVV10": [0.6, 0.3, 0.0], "rev-vdW-DF2": [0.5, 0.2, 0.0], "optB88-vdW": [3.0, 2.2, 1.7], "HSE06-D3(BJ)": [0.8, 0.4, 0.2], "ωB97M-V": [1.1, 0.6, 0.4], "spread": [2.5, 2.0, 1.7]}}}, "inhibitor_layers": {"Cu(111)": {"form": "a layer of SiC₅H₁₄N from SiMe₃(NMe₂), held by C–Cu bonds (SiMe₃(NMe₂) → SiC₅H₁₄N* + ½ H₂)", "height_Å": 6.2, "bonds_to_the_face": {"C–Cu": {"for_each_molecule": 1.5, "mean_Å": 2.17}, "N–Cu": {"for_each_molecule": 0.2, "mean_Å": 2.19}}, "share_of_the_face_hidden_from_above": 0.98, "widest_opening_from_above_Å": 0.5, "widest_opening_with_one_missing_Å": 5.2, "energy_of_adding_the_first_eV": {"r²SCAN+rVV10": -0.1, "rev-vdW-DF2": 0.21, "optB88-vdW": 0.15, "spread": "0.31 eV (310%)"}, "notes_on_the_results": {"doubts": ["By r²SCAN+rVV10 this form wouldn't be taken up in 100 s at 100 Pa and then stay for a second, between 100 and 300 °C, so the layer may not form.", "At 200 °C, with the inhibitor at 100 Pa and what it gives off at 0.1 Pa, this layer's free energy is about 2.2 eV a cell above that of the clean face, by r²SCAN+rVV10 and a lone molecule's thermal terms. So it would fill only with more of the inhibitor, or less of that gas."]}}, "SiOCH": {"form": "a layer of SiC₃H₉ from SiMe₃(NMe₂), held by Si–O bonds, in place of some of the face's H (SiMe₃(NMe₂) + H* → SiC₃H₉* + C₂H₇N)", "doubts": ["Some of these results are doubtful; see the notes after them."], "molecules_in_the_cell": 1, "molecules_per_nm2": 0.7, "height_Å": 3.1, "bonds_to_the_face": {"Si–O": {"for_each_molecule": 1.0, "mean_Å": 1.65}}, "share_of_the_face_hidden_from_above": 0.2, "widest_opening_from_above_Å": 10.4, "face's_protons_left_in_the_cell": {"O–H": 1}, "energy_of_adding_the_first_eV": {"r²SCAN+rVV10": -1.0, "rev-vdW-DF2": -0.94, "optB88-vdW": -1.09, "HSE06-D3(BJ)": -1.1, "ωB97M-V": -1.03, "spread": "0.16 eV (16%)"}, "loss_by_H₂O": {"equation": "C₃H₉Si* + H₂O → C₃H₁₀OSi + H*", "top_eV": {"r²SCAN+rVV10": 1.09, "rev-vdW-DF2": 1.06, "optB88-vdW": 1.05, "HSE06-D3(BJ)": 1.21, "ωB97M-V": 1.15, "spread": "0.16 eV (15%)"}, "reaction_energy_with_the_by_product_in_the_gas_eV": {"r²SCAN+rVV10": 0.47, "rev-vdW-DF2": 0.47, "optB88-vdW": 0.61, "HSE06-D3(BJ)": 0.63, "ωB97M-V": 0.54, "spread": "0.16 eV (34%)"}, "vibrations": "calculated", "log10_rate_per_molecule_per_second": {"r²SCAN+rVV10": [-12.8, -10.2, -8.4], "rev-vdW-DF2": [-12.5, -9.9, -8.2], "optB88-vdW": [-12.2, -9.7, -8.0], "HSE06-D3(BJ)": [-14.2, -11.3, -9.4], "ωB97M-V": [-13.4, -10.7, -8.9], "spread": [2.0, 1.6, 1.4]}}, "notes_on_the_results": {"doubts": ["The layer that we call full hides 20% of the face, not counting the face's own groups, and has an opening 10.4 Å wide. One more molecule can be added, and only our criterion on its energy stops the layer there."]}}}, "precursor_on_a_full_layer": {"Cu(111)": "It wasn't calculated, since this layer isn't shown to stay at any of these temperatures, by any of the methods.", "SiOCH": {"cell": "1.45 nm², with 121 atoms in the slab and its layer, 1×1 k-points and a cutoff of 540 eV", "not_searched": ["The clean face's reaction O–H* + SiH₂(NEt₂)₂ → O–SiH(NEt₂)₂* + H₂ wasn't searched here."], "whole_molecule": {"held_by": "no bond or hydrogen bond, going by distances", "shortest_distances_Å": {"its Si to the face's H": 2.97}, "height_of_its_Si_above_the_undisturbed_layer's_highest_heavy_atom_Å": -0.5, "bader_charge_of_the_bound_molecule_e": 0.01, "binding_energy_eV": {"r²SCAN+rVV10": -0.76, "rev-vdW-DF2": -0.72, "optB88-vdW": -1.07, "HSE06-D3(BJ)": -0.87, "ωB97M-V": -0.86, "spread": "0.35 eV (46%)"}, "vibrations": "estimated", "desorption": {"log10_prefactor_per_second_at_250_C": 18.9, "log10_rate_constant_per_second": {"r²SCAN+rVV10": [11.1, 12.6, "at once"], "rev-vdW-DF2": [11.7, "at once", "at once"], "optB88-vdW": [7.4, 9.6, 11.1], "HSE06-D3(BJ)": [9.8, 11.6, 12.7], "ωB97M-V": [9.9, 11.7, 12.8], "spread": [4.3, null, null]}}}, "fastest_reaction_by_r²SCAN+rVV10_at_250_C": {"equation": "O–H* + SiH₂(NEt₂)₂ → O–SiH₂(NEt₂)* + HNEt₂", "doubts": ["Some of these results are doubtful; see the notes after them."], "sort": "exchange of its NEt₂ with the face's O–H", "lengths_at_its_top_Å": {"O–H, parting": 1.63, "H–N, forming": 1.05, "Si–O, forming": 2.34}, "barrier_eV": {"r²SCAN+rVV10": 1.05, "rev-vdW-DF2": 1.02, "optB88-vdW": 0.98, "HSE06-D3(BJ)": 1.09, "ωB97M-V": 1.02, "spread": "0.11 eV (10%)"}, "top_eV": {"r²SCAN+rVV10": 0.29, "rev-vdW-DF2": 0.3, "optB88-vdW": -0.1, "HSE06-D3(BJ)": 0.22, "ωB97M-V": 0.15, "spread": "0.40 eV (138%)"}, "reaction_energy_with_the_by_product_in_the_gas_eV": {"r²SCAN+rVV10": -0.35, "rev-vdW-DF2": -0.32, "optB88-vdW": -0.52, "HSE06-D3(BJ)": -0.43, "ωB97M-V": -0.42, "spread": "0.20 eV (57%)"}, "desorption_barrier_of_the_by_product_eV": {"r²SCAN+rVV10": 0.35, "rev-vdW-DF2": 0.27, "optB88-vdW": 0.49, "HSE06-D3(BJ)": 0.35, "ωB97M-V": 0.44, "spread": "0.22 eV (63%)"}, "vibrations": "calculated and estimated", "log10_prefactor_per_second_at_250_C": 11.4, "notes_on_the_results": {"doubts": ["Its saddle wasn't followed down to the reactants and the products.", "At its path's end the by-product is still bonded to a five-fold atom, so that is only an intermediate, and a higher saddle may follow."]}}, "log10_rate_of_the_fastest_reaction_per_site_per_second": {"r²SCAN+rVV10": [-8.5, -7.6, -6.9], "rev-vdW-DF2": [-8.7, -7.7, -7.0], "optB88-vdW": [-3.9, -3.8, -3.7], "HSE06-D3(BJ)": [-7.6, -6.8, -6.3], "ωB97M-V": [-6.9, -6.2, -5.8], "spread": [4.8, 3.9, 3.3]}, "other_reactions": [{"equation": "O–[C₃H₉Si]* + SiH₂(NEt₂)₂ → O–SiH₂(NEt₂)* + [C₃H₉Si]NEt₂, where the inhibitor's group is in square brackets", "doubts": ["Some of these results are doubtful; see the notes after them."], "r²SCAN+rVV10": {"top_eV": 1.03, "reaction_energy_with_the_by_product_in_the_gas_eV": 0.06}, "notes_on_the_results": {"doubts": ["Its saddle wasn't followed down to the reactants and the products."]}}]}}, "precursor_on_a_layer_with_one_molecule_missing": {"Cu(111)": "It wasn't calculated, since this layer isn't shown to stay at any of these temperatures, by any of the methods.", "SiOCH": "The cell holds one molecule, so this is the clean surface."}, "comparison": {"about": "These are calculated steps on ideal slabs, and no forecast of whether or where a film grows, even where the methods agree. A rule that we built on such steps called 22 of 50 published cases of selective deposition rightly (44%), where always saying “no selectivity” gets 25. What follows comes from the same states as the rates above. The precursor's uptake is how often an empty site gains it for at least a second. Where the bound molecule stays that long, every collision is assumed to count, less any that a calculated saddle before that state turns back. Otherwise it's the collisions times the chance of its likeliest reaction that leaves its central atom there. It has a range where a product can fall back or carry that atom off, or where the whole molecule, if it ignored its neighbours, would fill most sites but leaves within a second, as the further step that uses that state up takes a second or no time. Where r²SCAN+rVV10 has a by-product leave within that second, its calculated exit is the further step, and gives no range. By our own criterion the inhibitor stays where a lone molecule takes the layer's form within 100 s at 100 Pa, and then can't return to the gas within a second. A form that loses an H to a metal, or an acidic one to a bare metallic nitride's N or a metal's adsorbed O (whose hop to the metal is assumed), stays instead unless it's over 0.2 eV uphill in free energy, with that H adsorbed or gone as H₂ at 0.1 Pa, and always where we lack the H's energy. The layer is then taken to be complete, unless heat removes one of its molecules, or takes one over the top of a scission on a metal (other than a β hydrogen's), within a second, which may only thin it, and the precursor then has no rate. Nor has it where a form that wouldn't last crosses such a top, or loses one of two fragments other than H, sooner than it returns to the gas. Otherwise, where no form stays the surface is taken to be clean, though a few molecules may still break there, and where only another form does, whose layer wasn't calculated, the precursor has no rate. A layer is full by our own cut-off on what a further molecule gains, and a missing molecule's site is as it was before the inhibitor came. Further bonds, cross-links and reactions of a molecule's leftover ligands are left out, and only a few sorts of loss were searched. A form that has given off a by-product is assumed not to return, though on a hydroxylated oxide it might, by taking a neighbouring OH's proton.", "the_inhibitor's_fate": {"Cu(111)": {"r²SCAN+rVV10": ["doesn't stay", "doesn't stay", "doesn't stay"], "rev-vdW-DF2": ["doesn't stay", "doesn't stay", "doesn't stay"], "optB88-vdW": ["doesn't stay", "doesn't stay", "doesn't stay"]}, "SiOCH": {"note": "These leave out its decomposition, which has no calculated rate.", "r²SCAN+rVV10": ["stays", "stays", "stays"], "rev-vdW-DF2": ["stays", "stays", "stays"], "optB88-vdW": ["stays", "stays", "stays"], "HSE06-D3(BJ)": ["stays", "stays", "stays"], "ωB97M-V": ["stays", "stays", "stays"]}}, "log10_of_the_precursor's_uptake_on_Cu(111)_over_that_on_SiOCH": {"without the inhibitor": {"r²SCAN+rVV10": [2.1, 3.2, 3.9], "rev-vdW-DF2": [2.6, 3.5, 4.2], "optB88-vdW": [0.0, 0.5, 1.5], "spread": [2.6, 3.0, 2.7]}}, "at_250_C": {"the inhibitor": "By r²SCAN+rVV10, on Cu(111) the inhibitor doesn't stay, and on SiOCH it stays. On SiOCH one more molecule would still lower the free energy, by about 0.4 eV, so a real layer may be denser, and may block better. On SiOCH the layer that we call full hides only 20% of the face, not counting any groups of the face's own. On SiOCH no rate is given for the layer's loss by heat.", "without the inhibitor": "By r²SCAN+rVV10, on Cu(111) the precursor is taken up by reacting (SiH₂(NEt₂)₂ → SiH(NEt₂)₂* + H*), at about 10^4 s⁻¹. On Cu(111) that holds only if the H that it loses doesn't return. On SiOCH the precursor is taken up by reacting (O–H* + SiH₂(NEt₂)₂ → O–SiH₂(NEt₂)* + HNEt₂), at about 10^1 s⁻¹. Its calculated uptake is at least tenfold faster on Cu(111) by r²SCAN+rVV10 and rev-vdW-DF2, but within tenfold on the two by optB88-vdW. It's over 1 s⁻¹ on both by all 3 methods."}}}